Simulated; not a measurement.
{"formula": "KMnBr3", "space_group": "Pnma", "property": "a calculation that gave no result", "of": {"calculation": "magnetocrystalline anisotropy", "settings": {"functional": "r2SCAN", "self-consistent": false}}, "method": {"name": "magnetocrystalline anisotropy, for the crystal as relaxed in r²SCAN+U+rVV10 (U = 1.7 eV on Mn)", "program": "dft"}, "notes": ["The remaining notes are on the crystal's structure and ground state.", "In our tests on five chlorides and bromides, the gap in r²SCAN with a U was up to 1.5 eV too narrow.", "r²SCAN+U+rVV10 can choose the wrong magnetic order, or give one to a crystal that really has none."], "caution": "The crystal's structure or ground state is in some doubt; see the notes after the results.", "structure": {"cell": {"a": 9.228, "b": 4.044, "c": 15.025}, "sites": [["K", "4c", 0.0662, 0.25, 0.1754], ["Mn", "4c", 0.3347, 0.25, 0.9445], ["Br", "4c", 0.2145, 0.25, 0.7892], ["Br", "4c", 0.3315, 0.25, 0.5078], ["Br", "4c", 0.4774, 0.25, 0.1033]], "relaxed_in": "r²SCAN+U+rVV10 (U = 1.7 eV on Mn)", "starting_structure": "a calculated one from the Materials Project"}, "ground_state": {"method": "r²SCAN+U+rVV10", "program": "dft", "energy_above_hull_meV_per_atom": 0, "magnetic_order": "antiferromagnetic"}, "notes_on_the_results": {"notes": ["The anisotropy is not settled, since spin–orbit coupling cants the spins or mixes the levels too strongly for second variation to hold. Second variation gives K = 0.0168 MJ/m³, which isn't given as a value. Spin–orbit coupling is added to the collinear state by second variation. In r²SCAN the spin moments within atomic spheres are Mn ±4.47, Br1 ±0.03, Br2 ±0.06, Br3 ±0.07 μB. This calculation leaves out the U, so its moments and gap differ from the ground state's. Without spin–orbit coupling, and on a rough k-mesh, the gap is about 2.8 eV. The finest k-mesh has 192 points, with 296 empty bands and a smearing of 0.05 eV.", "The remaining notes are on the crystal's structure and ground state.", "Learned potentials relaxed some other structures of this formula and put them higher, and DFT didn't calculate them, so one may still be lower."]}, "run_times": {"this_calculation": ["r²SCAN single point with force-theorem magnetic anisotropy, 2 runs (20 atoms, 24 k-points, spin-polarised): 69 s and 5.0 min (192-point k-mesh for the non-self-consistent bands) on 16 vCPUs (AMD EPYC).", "pymatgen, Ewald sums of magnetic dipoles: 2 s on 4 vCPUs (AMD EPYC).", "Together these used 98 vCPU-minutes."]}}